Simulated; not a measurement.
{"formula": "CsCaCl3", "space_group": "Pm-3m", "property": "relaxed structure and ground state", "method": {"name": "PBE0", "program": "dft", "in_general": "The crystal is relaxed with density functional theory in a plane-wave PAW code, using PBE0, a hybrid functional with a quarter of exact exchange, with spin. DFT starts from a learned potential's guess (PET-MAD or PET-OMat) where that lies near the starting structure, and from the starting structure too where the guess goes far. A few collinear magnetic orders are tried wherever a moment survives, and the relaxation keeps the starting symmetry unless such an order lowers it. All this is at 0 K, for perfectly ordered crystals, without zero-point energy, spin–orbit coupling, a Hubbard U or long-range dispersion forces. Here r²SCAN relaxes each crystal first and searches its magnetic orders. PBE0 then relaxes it again on a coarser k-mesh, and its energy is corrected to the usual mesh by the change that r²SCAN shows between the two. In HSE06, where we tested it, that leaves an error of about 2 meV per atom in an insulator, and up to 20 in a metal. Where both functionals give a crystal no moments and a gap of over 0.15 eV, and r²SCAN shows that the coarser mesh displaces its structure, that is corrected in the same way."}, "values": {"volume_Å3_per_atom": 32.18, "density_g_per_cm3": 2.88, "formation_energy_eV_per_atom": -2.462, "band_gap_eV": 7.43, "least_direct_gap_eV": 7.64, "magnetic_order": "none"}, "structure": {"cell": {"a": 5.439}, "sites": [["Cs", "1a", 0, 0, 0], ["Ca", "1b", 0.5, 0.5, 0.5], ["Cl", "3c", 0, 0.5, 0.5]], "relaxed_in": "PBE0", "starting_structure": "the ideal cubic perovskite, at the Materials Project's calculated volume", "before_relaxation": {"space_group": "Pm-3m", "cell": {"a": 5.418}, "sites": [["Cs", "1a", 0, 0, 0], ["Ca", "1b", 0.5, 0.5, 0.5], ["Cl", "3c", 0, 0.5, 0.5]]}}, "notes_on_the_results": {"notes": ["Relaxed CsCaCl₃: space group Pm-3m, 5 atoms in the primitive cell, 32.18 Å³ per atom, 2.88 g/cm³", "Neighbours: Cs has 12 Cl at 3.85 Å [CsCl₁₂ cuboctahedron]. Ca has 6 Cl at 2.72 Å [CaCl₆ octahedron]. Cl has 2 Ca at 2.72 Å (180° apart) and 4 Cs at 3.85 Å.", "Formation energy: −2.462 eV per atom, from bcc Cs (space group Im-3m), fcc Ca (space group Fm-3m) and Cl₂ molecules.", "Magnetism: no moments.", "r²SCAN had relaxed the crystal to 31.62 Å³ per atom.", "Band gap (PBE0): 7.43 eV, indirect, from R to Γ. The least direct gap is 7.64 eV, at Γ. On this structure r²SCAN's gap is 6.12 eV, and its least direct gap is 6.34 eV."]}, "run_times": {"this_calculation": ["The learned potential PET-MAD, first guess at the structure, which DFT may not use (5 atoms): 10 s on 4 vCPUs (AMD EPYC).", "r²SCAN single point, 4 runs (5 atoms): from 4 s (3×3×3 k-mesh) to 9 s (256 k-points) on 4 vCPUs, summing to 24 s.", "r²SCAN relaxation (5 atoms, 54 k-points, 3 steps): 9 s on 4 vCPUs (AMD EPYC).", "PBE0 relaxation (5 atoms, 3×3×3 k-mesh, 4 steps): 11 s on 16 vCPUs (Intel Xeon).", "r²SCAN single point with band energies, 2 runs (5 atoms, 54 k-points): 4 s (bands at 10 k-points) and 8 s (bands at 36 k-points) on 4 vCPUs (AMD EPYC).", "PBE0 single point (5 atoms, 32 k-points): 4 s on 16 vCPUs (AMD EPYC).", "Together these used 7.7 vCPU-minutes."]}}